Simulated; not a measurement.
{"formula": "Na4LiV3O8", "space_group": "C2/m", "property": "refractive index and optical absorption", "method": {"name": "r²SCAN+U by independent particles, moved to HSE06's gap, without excitons, local fields, phonons or spin–orbit coupling", "program": "dft", "known_error": "We have no test on magnets, and in our tests on 54 other crystals with direct gaps over 1.2 eV, it missed the refractive index measured below the gap by 3% on average."}, "notes": ["HSE06 can hold up moments and open a false gap in a compound that is really a metal, as many with one d electron or a mixed valence are.", "The onsets share the error of HSE06's gap. In our tests on seven magnetic oxides of Ti or V, HSE06's gap was 0.9 to 2.2 eV wider than the measured one.", "The remaining notes are on the crystal's structure and ground state.", "In our tests on oxides, the gap in r²SCAN with a U missed measured ones by 0.5 eV on average, and was about as often too wide as too narrow.", "r²SCAN+U can choose the wrong magnetic order, or give one to a crystal that really has none."], "caution": "Some of these results are doubtful; see the notes after them.", "structure": {"cell": {"a": 10.227, "b": 5.988, "c": 6.292, "beta": 122.78}, "sites": [["Na", "2a", 0, 0, 0], ["Na", "2b", 0, 0.5, 0], ["Na", "4e", 0.25, 0.25, 0], ["Li", "2c", 0, 0, 0.5], ["V", "2d", 0, 0.5, 0.5], ["V", "4f", 0.25, 0.25, 0.5], ["O", "4i", 0.2411, 0, 0.699], ["O", "4i", 0.2581, 0, 0.2909], ["O", "8j", 0.0298, 0.2621, 0.3062]], "relaxed_in": "r²SCAN+U (U = 1 eV on V)", "starting_structure": "a calculated one from the Alexandria database"}, "values": {"refractive_index_at_long_wavelengths": 2.1, "electronic_permittivity": 4.41, "refractive_index_at_589_nm": 2.37, "refractive_index_at_589_nm_by_polarisation": {"perpendicular to the ab plane": 1.98, "at 5° from b": 2.3, "at 5° from a": 2.76}, "birefringence_at_long_wavelengths": 0.339, "birefringence_at_589_nm": 0.781, "abbe_number": null, "onset_of_direct_absorption_at_1_per_μm_eV": 2.2, "onset_above_band_gap_eV": 0.11, "onset_of_direct_absorption_at_10_per_μm_eV": 2.34, "direct_absorption_at_589_nm_per_μm": 0, "efficiency_of_an_ideal_solar_cell_0.5_μm_thick_by_direct_absorption_percent": 16.3}, "ground_state": {"method": "r²SCAN+U", "program": "dft", "energy_above_hull_meV_per_atom": 55, "magnetic_order": "antiferromagnetic"}, "notes_on_the_results": {"notes": ["Every transition is moved up by 1.29 eV, which makes the least direct gap 2.20 eV, as in HSE06. The band gap in HSE06 is 2.09 eV, and without phonons nothing is absorbed between the two. The calculated cell, of 32 atoms, is nearly 8 copies of a smaller one, whose bands it folds together, so the least direct gap here may be an indirect gap of that smaller cell.", "The transition across r²SCAN+U's least direct gap is weak: its Kane energy 2|p|²/m is 0.03 eV, as a mean over polarisations. No transition at that point up to 3.0 eV higher has a mean Kane energy of 1 eV.", "Some polarisation reaches 1 per μm at 2.20 eV, and at 2.46 eV all of them do, a spread of 0.26 eV. The first polarisation lies at 14° from a and the last perpendicular to the ab plane, 87° apart.", "Up to 9 eV, the mean ε₂, smoothed by 0.1 eV, has 5 peaks, of which the lowest in energy and the most prominent are 2.5 at 2.4 eV, 3.3 at 4.5 eV, 3.8 at 5.3 eV and 6.3 at 8.3 eV.", "The mean index doesn't rise from 656 nm to 486, where it is 2.25 and 1.72, so it has no Abbe number.", "Sunlight (AM1.5G) offers 12.8 mA/cm² above the band gap of 2.09 eV, of which a film 500 nm thick on a mirror, with no reflection at its front, absorbs 9.9 by direct transitions. With only the radiative loss of a perfect absorber with that gap, a film's efficiency would be 16.3%. That is as uncertain as the absorption near the edge.", "The shift exceeds the gap that it corrects, so the strength of the absorption near the edge is uncertain. Where that absorption is strong, the index is uncertain too, even at long wavelengths. In a magnet one shift for all transitions is crude, and those within an ion's own shell, which colour many such crystals, are missing. Its magnetic order, with its orbitals, has less symmetry than the given structure, and so adds to any difference between polarisations. Domains, or warmth, would average that part out.", "The remaining notes are on the crystal's structure and ground state.", "In its magnetic order, a distortion shifts atoms by up to 0.02 Å, which is averaged out in the structure that is given."]}, "run_times": {"this_property": ["HSE06 single point with band energies (32 atoms, 24 k-points, bands at 4 k-points, spin-polarised): 63 s on 16 vCPUs (AMD EPYC).", "r²SCAN+U single point with independent-particle optics (32 atoms, 144 k-points, 235 bands, k·p interpolation between the k-points, spin-polarised): 2.4 min on 16 vCPUs (AMD EPYC).", "r²SCAN+U single point with independent-particle optics (32 atoms, 144 k-points, 1 k-point for the optics, 69 empty bands, spin-polarised): 2.6 min on 16 vCPUs (AMD EPYC).", "Together these used 96 vCPU-minutes."]}}